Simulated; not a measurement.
{"formula": "MgInSn2", "space_group": "P4/mmm", "property": "optical response and colour of a metal", "method": {"name": "r²SCAN", "program": "dft", "known_error": "In our tests on 21 metals, its reflectance near 633 nm missed the measured one by 4 percentage points in the median, but by 19 to 28 in copper, TiN and AuAl₂, and in an earlier test by 38 in VN."}, "notes": ["The spectrum is that of independent particles, without local fields or spin–orbit coupling. The free electrons' damping isn't calculated, but taken as 0.1 eV. The transitions between bands are smeared by 0.1 eV, and their lifetimes, which would smooth peaks and dips, are left out.", "A reflectance is a flat surface's at normal incidence, and the colour is that of its mirror reflection in daylight. They and ε are means over polarisations. The film is free-standing and has that mean ε, and the sunlight is AM1.5G. The sphere is far smaller than the wavelength, and a value for a range is a mean over photon energy.", "The lowest plasmon is taken as the first energy at which ε₁ rises through zero with an ε₂ under 2, or under 5 if that zero is sharp. The strongest peak of energy loss can lie far higher. Over 8 eV ε₁ often grazes zero, so the plasmon can be many eV wide, and another zero could have counted. Its energy hasn't been tested against measurement.", "The remaining notes are on the crystal's structure and ground state.", "r²SCAN puts grey tin, the reference for Sn, about 0.1 eV per atom too far below white tin, the metal (against the real difference in Mehl et al., arXiv:2010.07168). So a metal's formation energy can be about 0.1 eV too high for each Sn atom, as our fit to measured intermetallics also finds, with a wide scatter. That changes its energy above the hull only where elemental Sn is a competing phase."], "caution": "The crystal's structure or ground state is in some doubt; see the notes after the results.", "values": {"unscreened_plasma_energy_of_free_electrons_eV": 9.06, "least_unscreened_plasma_energy_over_polarisations_eV": 8.13, "polarisation_of_plasmon_and_onset": "across c", "lowest_plasmon_eV": 12.43, "interband_onset_eV": null, "reflectance_percent": {"450 nm": 85, "550 nm": 82, "633 nm": 83, "650 nm": 83}, "permittivity_at_633_nm": {"ε1": -33, "ε2": 22}, "interband_ε2": {"0.5 eV": 95, "0.75 eV": 55, "1 eV": 72, "1.25 eV": 42, "1.5 eV": 26, "2 eV": 20, "3 eV": 8.2, "5 eV": 1.6}, "plasmonic_quality_−ε1/ε2_at_633_nm": 1.5, "colour_CIELAB": {"L*": 93, "a*": 1, "b*": -1, "C*": 1}, "sunlight_absorbed_by_an_opaque_piece_percent": 14, "daylight_through_a_10_nm_film_percent": 13, "width_of_hyperbolic_range_eV": 0.0, "absorption_of_a_small_sphere_in_water_um2_per_um3": {"400 to 700 nm": 5.5, "700 to 1350 nm": 1.4}, "mean_interband_ε2_from_800_to_2500_nm": 54}, "structure": {"cell": {"a": 4.764, "c": 4.422}, "sites": [["Mg", "1a", 0, 0, 0], ["In", "1c", 0.5, 0.5, 0], ["Sn", "2e", 0, 0.5, 0.5]], "relaxed_in": "r²SCAN", "starting_structure": "a calculated one from the Alexandria database"}, "ground_state": {"method": "r²SCAN", "program": "dft", "energy_above_hull_meV_per_atom": 133, "magnetic_order": "none"}, "notes_on_the_results": {"notes": ["The free electrons' plasma energy is 9.06 eV (9.5 across c and 8.1 along c). The plasmon is given for light polarised across c, where the crystal conducts best. With the transitions between bands, the lowest plasmon lies at 12.43 eV, where that polarisation's ε₁ rises through zero and ε₂, with the free electrons' part, is 0.12.", "For light polarised across c, the ε₂ of the transitions between bands is already over 1 at 0.3 eV, the lowest energy that is looked at, so no onset is given. A clear window, in which it stays under 1 just above the plasmon, is looked for only where the plasmon lies under 5 eV.", "At 633 nm, by axis, ε is −39 + 20i across c and −20 + 26i along c. Depending on the polarisation, it reflects 87% across c and 74% along c, a contrast of 13 points.", "The absorption of a small sphere of it in water has no strong, clear peak between 0.5 and 5 eV, but rises to 60 μm² per μm³ by 5 eV. The sphere's plasmon needs ε₁ near −3.5 and a small ε₂.", "The remaining notes are on the crystal's structure and ground state.", "Another structure of this formula, one from Alexandria in space group Cmmm, lies 15 meV per atom below the crystal."]}, "run_times": {"this_property": ["r²SCAN single point with independent-particle optics (4 atoms, 588 k-points, 294-point k-mesh for the optics, 56 bands, k·p interpolation between the k-points): 36 s on 4 vCPUs (Intel Xeon)."]}}